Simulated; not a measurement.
{"formula": "LaCo2Sb2", "space_group": "P4/nmm", "property": "orbital make-up of the electronic states", "method": {"name": "r²SCAN, with Löwdin's projections of the states", "program": "our DFT code", "known_error": "In our tests on 61 crystals, our DFT code and VASP agreed within 0.05 eV on a centre and 1 point on a share nine times in ten, but another choice of orbitals often changes a share by 10 to 60% of itself, and typically moves a centre by 0.1 eV, or by 0.3 for an early metal's d and 0.7 for a metal's p."}, "notes": ["Our DFT code projects the states on free atoms' orbitals, made orthogonal by Löwdin's method, and our own script averages over energy, so counts and shares are approximate.", "A shell's centre is the mean energy of the middle 80% of its filled states, over all its element's atoms, and its marks are the means around their 10% and 90% points. Its count includes its share of the bonds, so a formally empty shell has one too.", "Energies are from the Fermi level, and states are counted down to −12 eV, or −17 for La 5d, Sb 5s and Sb 5p. A shell may have gaps between its marks, so its centre is a mean and needn't be a level. Weight in a distant band can pull a mark far out, and the centre too.", "Densities of states are of both spins, and are converged to about 5%, except beside narrow peaks and in dips. Those at the Fermi level are averaged over about 0.1 eV, so beside a steep edge they take in its tail.", "The rest of the states lies in shells that aren't named, such as most elements' outer s, or in no orbital, as between the atoms. Most metals' empty p shells aren't projected on, so their neighbours' counts and shares take in part of that weight.", "The d shell of La is wide enough to take in part of the neighbours' states, so its weight in the filled states and at the Fermi level can be too high.", "The f shell of La is empty in the free atom, so its count is mixed in from other states, and its weight in the filled states and at the Fermi level depends much on the projection.", "These states are calculated without spin–orbit coupling, which would split Sb 5p.", "The remaining notes are on the crystal's structure and ground state.", "r²SCAN puts the magnetic metals Cr, Fe and Co too low in energy beside many of their compounds, so one that has been made can seem unstable, most of all where that element is among its competing phases.", "r²SCAN can give a metal moments that are too large, or that the real one lacks, and can choose the wrong order."], "caution": "The crystal's structure or ground state is in some doubt; see the notes after the results.", "values": {"filled_shells": {"La 5d": {"electrons_per_atom": 2.3, "centre_eV": -2.64, "lower_mark_eV": null, "upper_mark_eV": -0.4}, "La 4f": {"electrons_per_atom": 0.2, "centre_eV": -1.48, "lower_mark_eV": -4.7, "upper_mark_eV": -0.2}, "Co 3d": {"electrons_per_atom": 8.0, "centre_eV": -1.49, "lower_mark_eV": -3.3, "upper_mark_eV": -0.5}, "Sb 5s": {"electrons_per_atom": 1.5, "centre_eV": -10.0, "lower_mark_eV": -11.5, "upper_mark_eV": -6.1}, "Sb 5p": {"electrons_per_atom": 3.5, "centre_eV": -3.66, "lower_mark_eV": -5.9, "upper_mark_eV": -1.4}}, "states_at_the_fermi_level_per_eV_per_atom": 0.61, "mean_states_per_eV_per_atom_in_ranges_from_the_fermi_level": {"−1.5 to 0 eV": 1.66, "−0.3 to 0 eV": 0.72, "0 to 0.3 eV": 0.55, "0 to 1.5 eV": 0.48}, "shares_at_the_fermi_level_percent": {"Co 3d": 52, "La 5d": 19, "Sb 5p": 17, "La 4f": 4, "Sb 5s": 2, "the rest": 7}, "states_at_the_fermi_level_per_eV_per_atom_of_its_element": {"La 5d": 0.59, "La 4f": 0.11, "Co 3d": 0.79, "Sb 5s": 0.023, "Sb 5p": 0.25}}, "structure": {"origin_choice": 2, "cell": {"a": 4.475, "c": 9.945}, "sites": [["La", "2c", 0.25, 0.25, 0.2418], ["Co", "2a", 0.75, 0.25, 0], ["Co", "2c", 0.25, 0.25, 0.6166], ["Sb", "2b", 0.75, 0.25, 0.5], ["Sb", "2c", 0.25, 0.25, 0.8708]], "relaxed_in": "r²SCAN", "starting_structure": "a calculated one from the Open Quantum Materials Database"}, "ground_state": {"method": "r²SCAN", "program": "our DFT code", "energy_above_hull_meV_per_atom": 152, "magnetic_order": "ferromagnetic", "kind_of_order_is_decided_in_this_method": false}, "notes_on_the_results": {"notes": ["Part of La 5d lies far down, among the s bands, which pull its lower mark down to −8.2 eV, so that isn't given as a value.", "Within 1.5 eV of the Fermi level the density of states, per eV and atom and averaged over about 0.1 eV, is highest (3.31) at −1.30 eV. It stays above half of that from −1.48 to −0.78 eV. Within 1.5 eV of the Fermi level it is lowest (0.19) at +0.90 eV.", "The remaining notes are on the crystal's structure and ground state.", "The magnetic order is undecided, since the lowest states are too close to rank with confidence."]}, "run_times": {"this_property": ["Our DFT code, r²SCAN single point with density of states (10 atoms, 256 k-points, 1,575-point k-mesh for the density of states, spin-polarised): 58 s on 16 vCPUs (AMD EPYC)."]}}